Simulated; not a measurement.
{"formula": "BaOsO4I", "space_group": "C2/m", "property": "magnetic ground state among collinear orders", "method": {"name": "r²SCAN+rVV10", "program": "dft", "known_error": "On insulators without a U in our tests, it told rightly whether a magnet has a net moment or is an antiferromagnet in 124 of 135, missed measured ordered moments by 0.4 μB on average, and gave an order to 9 of 22 that really have none. Its competing phases and elements may have used any of our builds. Put on one zero, their energies agreed within 0.13 meV per atom in nine of ten, but about one magnetic run in fifty ended in another state."}, "notes": ["The moments are spins alone, and a site's is that within a sphere whose radius is about 0.4 of its atom's shortest bond.", "A label such as O1 counts that element's sites, in the structure's order.", "The values with spin–orbit coupling rest on a further run, with no atom moved and the spins started along c. All the others leave it out."], "caution": "Some of these results are doubtful; see the notes after them.", "structure": {"cell": {"a": 14.095, "b": 6.611, "c": 6.817, "beta": 95.82}, "sites": [["Ba", "4i", 0.2758, 0, 0.2377], ["Os", "4i", 0.4163, 0, 0.815], ["O", "4i", 0.4017, 0, 0.5578], ["O", "4i", 0.4557, 0, 0.1452], ["O", "8j", 0.1357, 0.2715, 0.1286], ["I", "4i", 0.1445, 0, 0.6506]], "relaxed_in": "r²SCAN+rVV10", "starting_structure": "a calculated one from the Alexandria database"}, "values": {"magnetic_order": "antiferromagnetic", "kind_of_order_is_decided_in_this_method": true, "net_moment_μB_per_formula_unit": 0.0, "site_moments_μB": {"Os": [0.28, -0.28], "O1": [0.16, -0.16], "O2": [0.05, -0.05], "O3": [0.05, -0.05]}, "with_spin_orbit": {"sizes_of_spin_moments_μB": {"Os": 0.27, "O": {"from": 0.04, "to": 0.16}}}, "without_it_on_the_same_k_points": {"sizes_of_spin_moments_μB": {"Os": 0.28, "O": {"from": 0.05, "to": 0.16}}}, "list_of_orders": [{"order": "the ground state's order (spins opposed in all of the Os–Os pairs at 3.27 Å, all at 5.01 Å and all at 6.50 Å)", "energy_meV_per_magnetic_atom": -15.2}, {"order": "spins opposed in none of the Os–Os pairs at 3.27 Å, all at 5.01 Å and none at 6.50 Å", "energy_meV_per_magnetic_atom": -14.7}, {"order": "spins opposed in none of the Os–Os pairs at 3.27 Å, all at 5.01 Å and all at 6.50 Å", "energy_meV_per_magnetic_atom": -14.4}, {"order": "spins opposed in all of the Os–Os pairs at 3.27 Å, none at 5.01 Å and none at 6.50 Å", "energy_meV_per_magnetic_atom": -1.9}, {"order": "parallel spins", "energy_meV_per_magnetic_atom": 0}]}, "ground_state": {"method": "r²SCAN+rVV10", "program": "dft", "energy_above_hull_meV_per_atom": 87}, "notes_on_the_results": {"notes": ["By their coarse meshes of k-points, the list's energies can be several meV off.", "The crystal's relaxation moved far from the starting structure.", "Spins are opposed in all of the Os–Os pairs at 3.27 Å. The spins form alternating (001) layers, 2.5 to 4.3 Å apart.", "This is the lowest state found from 24 collinear starts. The list's distances and energies, per Os, are from rougher runs with fewer k-points, on one structure close to the final one. With the two compared states relaxed and with the full k-points, this state lies 19.6 meV per Os below parallel spins. The list leaves out further states, from −0.5 up.", "Where a spin is spread over several atoms, as here, the gap in r²SCAN+rVV10 was typically about half of HSE06's in our tests."]}}